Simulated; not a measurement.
{"formula": "Cs2Ca3Cl8", "space_group": "C2/m", "property": "Bader charges", "method": {"name": "r²SCAN+rVV10, with Bader's analysis of the density", "program": "our DFT code", "known_error": "In our tests on over 100 crystals, our DFT code's and VASP's mean charges of an element differed by 0.01 e in the median, and by about 0.3 e at most, in perchlorates, where our DFT code's match a calculation with all the electrons."}, "notes": ["A Bader charge is not an oxidation state: in a salt it's usually smaller, and in an alloy it also counts how the atoms share the space.", "Our own script averages the atoms' charges, and gives any maximum of the density on a bond between two like atoms of a non-metal or metalloid to those atoms.", "The remaining notes are on the crystal's structure and ground state.", "The gap of a halide in r²SCAN+rVV10 is typically 25 to 35% too narrow, by our tests."], "values": {"mean_charges_e": {"Cs": 0.88, "Ca": 1.6, "Cl": -0.82}, "mean_basin_volumes_Å3": {"Cs": 38.6, "Ca": 13.2, "Cl": 36.4}}, "structure": {"cell": {"a": 16.359, "b": 8.241, "c": 7.076, "beta": 108.06}, "sites": [["Cs", "4i", 0.2675, 0, 0.83], ["Ca", "2a", 0, 0, 0], ["Ca", "4h", 0, 0.2586, 0.5], ["Cl", "4i", 0.0928, 0, 0.4002], ["Cl", "4i", 0.3931, 0, 0.5308], ["Cl", "8j", 0.0956, 0.226, 0.888]], "relaxed_in": "r²SCAN+rVV10", "starting_structure": "a calculated one from the Alexandria database"}, "ground_state": {"method": "r²SCAN+rVV10", "program": "our DFT code", "energy_above_hull_meV_per_atom": 57, "magnetic_order": "none"}, "notes_on_the_results": {"notes": ["The basins leave out 10% of the cell, where the density is under 0.001 electrons per bohr³."]}, "run_times": {"this_property": ["Our DFT code, r²SCAN+rVV10 single point with Bader charges (13 atoms, 84 k-points): 12 s on 16 vCPUs (Intel Xeon)."]}}